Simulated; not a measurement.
{"formula": "PbBiO2Cl", "space_group": "Cmcm", "property": "the gap, split-off energies, and Rashba and valley splittings of an insulator", "method": {"name": "a study of the band edges with spin–orbit coupling, starting from the crystal as relaxed in r²SCAN", "program": "dft", "settings": {"functional": "r2SCAN"}, "run_in": "r²SCAN with spin–orbit coupling", "as_run": ["The DFT code calculated the crystal again in r²SCAN with spin–orbit coupling, self-consistently and with no atom moved."], "in_general": "The DFT code finds the band edges self-consistently with spin–orbit coupling, on the ground state's structure. A Rashba or other linear coefficient is half the slope at which the spins' branches part, from where time reversal joins them. In r²SCAN, split-off energies lie typically 5% under the measurements in Carrier and Wei (arXiv:cond-mat/0403409). One giant Rashba splitting matches Sakano's photoemission (arXiv:1205.3005). The gaps are too narrow. The DFT code gives the levels and spins. Our own scripts take their differences and slopes, and take the crystal field out of a split-off energy by Hopfield's model."}, "notes": ["The DFT code calculated the crystal again in r²SCAN with spin–orbit coupling, self-consistently and with no atom moved.", "The crystal has an inversion, which with time reversal keeps every level twofold, so no band's spins are split."], "values": {"band_gap_with_spin–orbit_coupling_in_r²SCAN_in_eV": 2.38, "split-off_energy_of_the_valence_edge_in_r²SCAN_in_eV": null, "spin_splitting_at_the_valence_edge_in_r²SCAN_in_meV": 0, "linear_coefficient_of_the_valence_edge's_spin_splitting_in_r²SCAN_in_eV_Å": 0, "share_of_Rashba's_pattern_in_the_valence_edge's_spins_in_r²SCAN_in_%": 0, "share_of_the_valence_edge's_spins_on_one_axis_in_r²SCAN_in_%": null, "overall_share_of_the_valence_edge's_spins_on_one_axis_in_r²SCAN_in_%": null, "split-off_energy_of_the_conduction_edge_in_r²SCAN_in_eV": null, "spin_splitting_at_the_conduction_edge_in_r²SCAN_in_meV": 0, "linear_coefficient_of_the_conduction_edge's_spin_splitting_in_r²SCAN_in_eV_Å": 0, "share_of_Rashba's_pattern_in_the_conduction_edge's_spins_in_r²SCAN_in_%": 0, "share_of_the_conduction_edge's_spins_on_one_axis_in_r²SCAN_in_%": null, "overall_share_of_the_conduction_edge's_spins_on_one_axis_in_r²SCAN_in_%": null, "valley_splitting_of_the_valence_edge_in_r²SCAN_in_meV": 0}, "structure": {"cell": {"a": 5.649, "b": 12.501, "c": 5.592}, "sites": [["Pb", "4c", 0, 0.1064, 0.25], ["Bi", "4c", 0, 0.4118, 0.25], ["O", "8e", 0.2634, 0, 0], ["Cl", "4c", 0, 0.7549, 0.25]], "relaxed_in": "r²SCAN", "starting_structure": "a measured one from the Crystallography Open Database"}, "notes_on_the_results": {"notes": ["Band gap with the coupling: 2.38 eV, indirect, from a point near k = (0.58, 0, 0.42) to Γ, against 2.57 eV without it. At the conduction edge's k-point the direct gap is only 35 meV wider. Here k is in the reciprocal axes of the conventional cell.", "Without the coupling, neither edge is a threefold level that lies clear of the other bands, so no split-off energy is given."]}, "run_times": {"this_calculation": ["r²SCAN+SOC single point with band energies (10 atoms, 48 k-points, with a search for the band edges over many further k-points): 8 s on 16 vCPUs (AMD EPYC)."]}}